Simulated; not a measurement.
{"series": "Ions by the loss of Br from AlMeₙBr, in the gas", "what_changes": "the number of Me ligands, n", "about": "These values are gathered from the members' own records, and the series may have further members that aren't given here. A pair of members is compared in the methods that have both. The methods disagree on it if two put it in opposite orders, each by more than any stated margin, and it's otherwise too close to tell if one is within that margin. Signs are counted likewise. A percentage is null where the mean size is within the margin. Agreement between methods doesn't show that they're right.", "quantities": [{"quantity": "the threshold at 0 K of dissociative attachment, with the electron on what is lost, in eV", "methods_and_checks": ["A threshold is the least energy that an electron has to bring for the parts at rest, with no barrier or resonance calculated, and a negative one means that the step gives out energy. Single points in PySCF, in a triple-zeta basis with diffuse functions (quadruple zeta for CCSD(T)), on ωB97X-D3(BJ) structures, with a shared spin–orbit shift and, unless the value is vertical, zero-point energy. A member may never have been made. Each ion has the lowest form that any start reached. Other isomers weren't searched for, and may lie lower. Thresholds of attachment aren't checked against measurements."], "members": [{"member": "e⁻ + AlBr → Al + Br⁻", "ωB97M-V": 1.3, "PBE0-D3(BJ)": 1.19, "r²SCAN-D4": 1.17, "B2GP-PLYP-D3(BJ)": 1.25, "CCSD(T)": 1.2}, {"member": "e⁻ + AlMeBr → AlMe + Br⁻", "ωB97M-V": -0.48, "PBE0-D3(BJ)": -0.17, "r²SCAN-D4": -0.03, "B2GP-PLYP-D3(BJ)": -0.27, "CCSD(T)": -0.4}, {"member": "e⁻ + AlMe2Br → AlMe2 + Br⁻", "ωB97M-V": 1.36, "PBE0-D3(BJ)": 1.22, "r²SCAN-D4": 1.2, "B2GP-PLYP-D3(BJ)": 1.31, "CCSD(T)": 1.31}], "agreement": {"margin": 0.05, "all methods": {"on_each_member's_sign": {"agree": 2, "disagree": 0, "too_close_to_tell": 1}, "on_each_pair's_order": {"agree": 2, "disagree": 0, "too_close_to_tell": 1}}, "PBE0-D3(BJ) against ωB97M-V": {"on_each_member's_sign": {"agree": 3, "disagree": 0}, "on_each_pair's_order": {"agree": 2, "disagree": 0, "too_close_to_tell": 1}, "mean_difference": 0.02, "mean_absolute_difference_as_percent_of_the_mean_size": 17.8, "mean_absolute_difference_in_changes_between_members_as_percent_of_their_mean_size": 24.5}, "r²SCAN-D4 against ωB97M-V": {"on_each_member's_sign": {"agree": 2, "disagree": 0, "too_close_to_tell": 1}, "on_each_pair's_order": {"agree": 2, "disagree": 0, "too_close_to_tell": 1}, "mean_difference": 0.0533, "mean_absolute_difference_as_percent_of_the_mean_size": 23.6, "mean_absolute_difference_in_changes_between_members_as_percent_of_their_mean_size": 33.2}, "B2GP-PLYP-D3(BJ) against ωB97M-V": {"on_each_member's_sign": {"agree": 3, "disagree": 0}, "on_each_pair's_order": {"agree": 3, "disagree": 0}, "mean_difference": 0.0367, "mean_absolute_difference_as_percent_of_the_mean_size": 9.9, "mean_absolute_difference_in_changes_between_members_as_percent_of_their_mean_size": 14.1}, "CCSD(T) against ωB97M-V": {"on_each_member's_sign": {"agree": 3, "disagree": 0}, "on_each_pair's_order": {"agree": 3, "disagree": 0}, "mean_difference": -0.0233, "mean_absolute_difference_as_percent_of_the_mean_size": 7.3, "mean_absolute_difference_in_changes_between_members_as_percent_of_their_mean_size": 9.8}}}, {"quantity": "the threshold at 0 K of dissociative ionisation, in eV", "methods_and_checks": ["A threshold is the least energy that an electron has to bring for the parts at rest, with no barrier or resonance calculated, and a negative one means that the step gives out energy. Single points in PySCF, in a triple-zeta basis with diffuse functions (quadruple zeta for CCSD(T)), on ωB97X-D3(BJ) structures, with a shared spin–orbit shift and, unless the value is vertical, zero-point energy. A member may never have been made. Each ion has the lowest form that any start reached. Other isomers weren't searched for, and may lie lower. The check that follows covers only the members that are marked as within it. On 16 measured thresholds of dissociative ionisation (of halomethanes, three hydrides and three carbonyls), ωB97M-V is off by a mean of 0.25 eV (2.1%), which passes the limit of 3% that was set beforehand, as do its trends."], "members": [{"member": "e⁻ + AlBr → Al⁺ + Br + 2 e⁻", "ωB97M-V": 10.19, "PBE0-D3(BJ)": 10.53, "r²SCAN-D4": 10.65, "B2GP-PLYP-D3(BJ)": 10.36, "CCSD(T)": 10.43}, {"member": "e⁻ + AlMeBr → AlMe⁺ + Br + 2 e⁻", "ωB97M-V": 10.49, "PBE0-D3(BJ)": 10.74, "r²SCAN-D4": 10.85, "B2GP-PLYP-D3(BJ)": 10.64, "CCSD(T)": 10.71}, {"member": "e⁻ + AlMe2Br → AlMe2⁺ + Br + 2 e⁻", "ωB97M-V": 10.59, "PBE0-D3(BJ)": 10.68, "r²SCAN-D4": 10.79, "B2GP-PLYP-D3(BJ)": 10.64, "CCSD(T)": 10.74}], "agreement": {"margin": 0.05, "all methods": {"on_each_member's_sign": {"agree": 3, "disagree": 0}, "on_each_pair's_order": {"agree": 2, "disagree": 1}}, "PBE0-D3(BJ) against ωB97M-V": {"on_each_member's_sign": {"agree": 3, "disagree": 0}, "on_each_pair's_order": {"agree": 2, "disagree": 1}, "mean_difference": 0.227, "mean_absolute_difference_as_percent_of_the_mean_size": 2.2, "mean_absolute_difference_in_changes_between_members_as_percent_of_their_mean_size": 62.5}, "r²SCAN-D4 against ωB97M-V": {"on_each_member's_sign": {"agree": 3, "disagree": 0}, "on_each_pair's_order": {"agree": 2, "disagree": 1}, "mean_difference": 0.34, "mean_absolute_difference_as_percent_of_the_mean_size": 3.3, "mean_absolute_difference_in_changes_between_members_as_percent_of_their_mean_size": 65.0}, "B2GP-PLYP-D3(BJ) against ωB97M-V": {"on_each_member's_sign": {"agree": 3, "disagree": 0}, "on_each_pair's_order": {"agree": 2, "disagree": 0, "too_close_to_tell": 1}, "mean_difference": 0.123, "mean_absolute_difference_as_percent_of_the_mean_size": 1.2, "mean_absolute_difference_in_changes_between_members_as_percent_of_their_mean_size": 30.0}, "CCSD(T) against ωB97M-V": {"on_each_member's_sign": {"agree": 3, "disagree": 0}, "on_each_pair's_order": {"agree": 2, "disagree": 0, "too_close_to_tell": 1}, "mean_difference": 0.203, "mean_absolute_difference_as_percent_of_the_mean_size": 2.0, "mean_absolute_difference_in_changes_between_members_as_percent_of_their_mean_size": 22.5}}}, {"quantity": "the threshold at 0 K of dissociative attachment, with the electron on what remains, in eV", "methods_and_checks": ["A threshold is the least energy that an electron has to bring for the parts at rest, with no barrier or resonance calculated, and a negative one means that the step gives out energy. Single points in PySCF, in a triple-zeta basis with diffuse functions (quadruple zeta for CCSD(T)), on ωB97X-D3(BJ) structures, with a shared spin–orbit shift and, unless the value is vertical, zero-point energy. A member may never have been made. Each ion has the lowest form that any start reached. Other isomers weren't searched for, and may lie lower. Thresholds of attachment aren't checked against measurements."], "members": [{"member": "e⁻ + AlBr → Al⁻ + Br", "ωB97M-V": 4.21, "PBE0-D3(BJ)": 3.94, "r²SCAN-D4": 3.91, "B2GP-PLYP-D3(BJ)": 4.18, "CCSD(T)": 4.03}, {"member": "e⁻ + AlMe2Br → AlMe2⁻ + Br", "ωB97M-V": 3.67, "PBE0-D3(BJ)": 3.71, "r²SCAN-D4": 3.81, "B2GP-PLYP-D3(BJ)": 3.74, "CCSD(T)": 3.58}], "agreement": {"margin": 0.05, "all methods": {"on_each_member's_sign": {"agree": 2, "disagree": 0}, "on_each_pair's_order": {"agree": 1, "disagree": 0}}, "PBE0-D3(BJ) against ωB97M-V": {"on_each_member's_sign": {"agree": 2, "disagree": 0}, "on_each_pair's_order": {"agree": 1, "disagree": 0}, "mean_difference": -0.115, "mean_absolute_difference_as_percent_of_the_mean_size": 3.9, "mean_absolute_difference_in_changes_between_members_as_percent_of_their_mean_size": 57.4}, "r²SCAN-D4 against ωB97M-V": {"on_each_member's_sign": {"agree": 2, "disagree": 0}, "on_each_pair's_order": {"agree": 1, "disagree": 0}, "mean_difference": -0.08, "mean_absolute_difference_as_percent_of_the_mean_size": 5.6, "mean_absolute_difference_in_changes_between_members_as_percent_of_their_mean_size": 81.5}, "B2GP-PLYP-D3(BJ) against ωB97M-V": {"on_each_member's_sign": {"agree": 2, "disagree": 0}, "on_each_pair's_order": {"agree": 1, "disagree": 0}, "mean_difference": 0.02, "mean_absolute_difference_as_percent_of_the_mean_size": 1.3, "mean_absolute_difference_in_changes_between_members_as_percent_of_their_mean_size": 18.5}, "CCSD(T) against ωB97M-V": {"on_each_member's_sign": {"agree": 2, "disagree": 0}, "on_each_pair's_order": {"agree": 1, "disagree": 0}, "mean_difference": -0.135, "mean_absolute_difference_as_percent_of_the_mean_size": 3.4, "mean_absolute_difference_in_changes_between_members_as_percent_of_their_mean_size": 16.7}}}]}